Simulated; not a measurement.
{"formula": "CsHgAmSe3", "space_group": "Cmcm", "property": "relaxed structure and formation energy", "method": {"name": "r²SCAN+rVV10", "program": "dft", "known_error": "On compounds of Pa to Cm in our tests, with or without rVV10, it missed over 50 measured formation enthalpies by 0.07 to 0.08 eV per atom and 147 volumes by 2.2% on average."}, "notes": ["DFT took every step of the relaxation. No distortion of lower symmetry was looked for, except any that an order of spins or orbitals brings, so the crystal may be unstable against one.", "The values with spin–orbit coupling rest on a further run, with no atom moved and the spins started along c. All the others leave it out. With Pa to Cm we haven't tested the coupling's effect on the formation energy against measurement, and it can differ much between functionals and between programs.", "The hull is built from a list of measured and predicted phases of these elements, in the same method. Most of those were relaxed by a learned potential and then loosely by DFT, which in a few left the potential's cell as it was.", "In our tests the cohesive energies of Th to Cm missed by up to 1 eV per atom.", "The density takes Am's mass number as 243.", "The states at the Fermi level are averaged over about 0.1 eV.", "A label such as Se1 counts that element's sites, in the structure's order.", "Our list of phases has no other structure of this formula, so none was compared.", "Nearly all the compounds of Am from which the hull is built are copies of like elements' compounds, so a missing competing phase is likelier than usual.", "A partly filled 5f shell has several states in r²SCAN, and a calculation can end in one that is up to 0.1 eV per atom above the lowest, with another gap and another ranking of the magnetic orders. In our tests against measurement, r²SCAN bound trivalent americium too weakly, by about 0.8 eV for each Am atom, and tetravalent by 0.4. So it can make americium divalent where it really isn't.", "The moments on americium are the spins alone, without the orbital moment. In trivalent americium, the usual kind, the orbital moment cancels the spin, so americium may really have no moment.", "Americium has no stable isotope, so this crystal is radioactive.", "r²SCAN puts the filled 5f levels of americium too high and the empty ones too low, which can close a gap, and then makes its magnetic order unreliable.", "r²SCAN+rVV10 can give a metal moments that are too large, or that the real one lacks, and can choose the wrong order."], "caution": "Some of these results are doubtful; see the notes after them.", "structure": {"cell": {"a": 4.325, "b": 15.72, "c": 11.174}, "sites": [["Cs", "4c", 0, 0.2564, 0.25], ["Hg", "4c", 0, 0.5461, 0.25], ["Am", "4a", 0, 0, 0], ["Se", "4c", 0, 0.938, 0.25], ["Se", "8f", 0, 0.3765, 0.5438]], "relaxed_in": "r²SCAN+rVV10", "before_relaxation": {"source": "a guess, made by putting other elements into another crystal's structure, with its cell estimated from like compounds, by learned potentials and a fit to DFT's volumes", "space_group": "Cmcm", "cell": {"a": 4.409, "b": 16.15, "c": 11.197}, "sites": [["Cs", "4c", 0, 0.2545, 0.25], ["Hg", "4c", 0, 0.5418, 0.25], ["Am", "4a", 0, 0, 0], ["Se", "4c", 0, 0.9379, 0.25], ["Se", "8f", 0, 0.38, 0.5454]]}}, "values": {"formation_energy_eV_per_atom": -1.297, "energy_above_hull_meV_per_atom": 0, "cohesive_energy_eV_per_atom": 3.34, "band_gap_eV": 0.0, "states_at_fermi_level_per_eV_per_atom": 0.41, "unenhanced_sommerfeld_coefficient_mJ_per_K2_per_mol_of_atoms": 0.97, "density_g_per_cm3": 7.11, "volume_Å3_per_atom": 31.65, "magnetic_order": "ferromagnetic", "kind_of_order_is_decided_in_this_method": false, "net_moment_μB_per_formula_unit": 6.0, "formation_energy_with_spin_orbit_eV_per_atom": -1.322, "band_gap_with_spin_orbit_eV": 0.0, "states_at_fermi_level_with_spin_orbit_per_eV_per_atom": 0.48, "dimensions_of_bonding": 3, "is_polar": false, "nearest_neighbours_Å": {"Hg–Se": 2.61, "Am–Se": 2.95, "Cs–Se": 3.58}, "neighbours": {"Cs": "8 Se (2 at 3.58 and 6 at 3.79 Å)", "Hg": "4 Se (2 at 2.61 and 2 at 2.75 Å) [HgSe₄ tetrahedron, angles 104 to 124°]", "Am": "6 Se (4 at 2.95 and 2 at 2.96 Å) [AmSe₆ octahedron, angles 86 to 94°]", "Se1": "2 Hg at 2.75 Å, 2 Am at 2.96 Å and 2 Cs at 3.58 Å", "Se2": "1 Hg at 2.61 Å, 2 Am at 2.95 Å and 3 Cs at 3.79 Å"}, "shortest_distances_of_other_pairs_Å": {"Hg–Am": 3.61, "Cs–Hg": 3.95}, "lowest_mixture_of_other_formulas": [{"formula": "Cs2Hg3Se4", "space_group": "Ibam", "share_of_atoms": 0.5, "formation_energy_eV_per_atom": -0.754, "structure_is_from": "the Materials Project"}, {"formula": "Am3Se4", "space_group": "I-43d", "share_of_atoms": 0.311, "formation_energy_eV_per_atom": -2.002, "structure_is_by_analogy": true}, {"formula": "CsAmSe2", "space_group": "P6_3/mmc", "share_of_atoms": 0.133, "formation_energy_eV_per_atom": -1.771, "structure_is_by_analogy": true}, {"formula": "Cs2Se3", "space_group": "Cmc2_1", "share_of_atoms": 0.056, "formation_energy_eV_per_atom": -1.013, "structure_is_from": "the Materials Project"}], "energy_above_that_mixture_meV_per_atom": -5}, "notes_on_the_results": {"notes": ["Through its 4 Se, Hg shares edges with 4 Am, and corners with 2 Hg (Hg–Se–Hg 104°). Through its 6 Se, Am shares edges with 4 Hg and 2 Am, and corners with 2 Am (Am–Se–Am 142°). That count leaves out Cs.", "The formation energy is relative to bcc Cs, solid Hg, double hcp Am (antiferromagnetic in r²SCAN+rVV10, unlike the real metal) and trigonal Se.", "The relaxed crystal is itself among the listed phases, one built by analogy with a form of CsCeHgSe₃.", "The magnetic order is undecided, since the lowest states are too close to rank with confidence."]}, "run_times": {"relaxation_and_ground_state": ["r²SCAN+rVV10 single point (12 atoms, 24 k-points, spin-polarised): 2.0 min on 4 vCPUs (Intel Xeon).", "r²SCAN+rVV10 single point, 14 runs (spin-polarised): from 30 s (12 atoms, 120 k-points, light settings) to 5.3 min (24 atoms, 144 k-points) on 16 vCPUs, summing to 22 min.", "r²SCAN+rVV10 relaxation (12 atoms, 120 k-points, spin-polarised, 7 steps): 6.3 min on 16 vCPUs (Intel Xeon).", "r²SCAN+rVV10 single point with band energies, 2 runs (12 atoms, 288 k-points, spin-polarised): 1.9 min (bands at 4 k-points) and 2.7 min (bands at 140 k-points) on 16 vCPUs (Intel Xeon).", "r²SCAN+rVV10 single point with density of states (12 atoms, 81 k-points, 648-point k-mesh for the density of states, spin-polarised): 51 s on 16 vCPUs (AMD EPYC).", "r²SCAN+rVV10+SOC single point with density of states (12 atoms, 81 k-points, 648-point k-mesh for the density of states): 7.2 min on 16 vCPUs (AMD EPYC).", "Together these used 11 vCPU-hours."]}}